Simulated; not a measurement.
{"formula": "MgNiPuO6", "space_group": "C2/c", "property": "magnetic ordering temperature, exchange couplings and magnons", "method": {"name": "r²SCAN linear response, with a classical Monte Carlo", "program": "The DFT code and UppASD 6.0.2", "known_error": "On insulators it came within a fifth of the measured ordering temperature for 10 of 16 in our first test, but within a quarter for only 3 of 11 in a second, where it gave 0.5 to 5 times the measured one."}, "notes": ["These values belong to the calculated collinear order, which may well not be the real one, and another order would have others.", "The spins are turned slightly, with all the electrons free to relax, and the energy is mapped on E = −Σ J e·e over pairs of unit vectors, so a positive J favours parallel spins.", "The response is on a k-mesh of 84 points, with 372 empty bands and a smearing of 0.05 eV.", "The response leaves out the U with which the crystal was relaxed.", "The Curie–Weiss temperature is much rougher than an ordering temperature, and can have the wrong sign where couplings compete.", "With the same couplings, quantum spins S would have mean-field and Curie–Weiss temperatures (S + 1)/S times as large as these classical ones.", "For Cr, Mn, Fe and Ni, r²SCAN's couplings are about 1.1 to 1.7 times too strong (judging by Alaei et al., arXiv:2504.15764). Classical spins order too low, which partly hides that in the temperature.", "An element's sites are numbered as they come in the structure.", "The remaining notes are on the crystal's structure and ground state.", "In our tests on oxides, the gap in r²SCAN with a U missed measured ones by 0.5 eV on average, and was about as often too wide as too narrow.", "r²SCAN+U can choose the wrong magnetic order, or give one to a crystal that really has none."], "caution": "Some of these results are doubtful; see the notes after them.", "structure": {"cell": {"a": 5.201, "b": 8.554, "c": 9.146, "beta": 91.81}, "sites": [["Mg", "4a", 0, 0, 0], ["Ni", "4e", 0, 0.3259, 0.25], ["Pu", "4e", 0, 0.6653, 0.25], ["O", "8f", 0.1476, 0.4898, 0.3682], ["O", "8f", 0.1619, 0.1711, 0.3639], ["O", "8f", 0.1622, 0.1739, 0.8711]], "relaxed_in": "r²SCAN+U (U = 2.4 eV on Ni and 1 eV on Pu)", "starting_structure": "a calculated one from the Alexandria database"}, "values": {"neel_temperature_K": null}, "ground_state": {"method": "r²SCAN+U", "program": "dft", "energy_above_hull_meV_per_atom": 181, "magnetic_order": "antiferromagnetic"}, "notes_on_the_results": {"notes": ["Because of the f moments of Pu, none of the figures below is given as a value.", "In this calculation it is an insulator. Its spins are Ni 0.98 and Pu 1.03 μB, with what they induce around them. The moment on O3 (0.16 μB) counts as induced, and not as a spin. Spin–orbit coupling is left out, and the functional describes the f moments of Pu badly, so what follows may be far from the truth.", "The chief couplings in meV, each with the first atom's number of such neighbours and how their spins lie: Ni–Pu +0.36 (1 at 2.90 Å, parallel), −4.73 (2 at 2.94 Å, opposed), +0.34 (2 at 7.03 Å, half opposed); Ni–Ni +0.10 (4 at 5.01 Å, opposed), −0.29 (2 at 5.20 Å, parallel); Pu–Pu +0.09 (4 at 5.01 Å, opposed).", "All of one atom's couplings add up to: Ni +9.16, Pu +10.0 meV. In such a sum each counts as positive where it favours this order. The model fades them out between 7 and 14 Å, and each sum is of the faded ones, though the chief couplings are given whole. In the model, parallel spins lie 8.9 meV per spin above this order, with the structure held.", "Cooled in UppASD, the model ends in another collinear order, 0.55 meV per spin below this order. That gain is 10.3% of the cooled state's energy. In that state the Ni–Pu pairs at 6.68 Å that are parallel in this order have a mean cosine of −1.00, and the Ni–Pu pairs at 7.03 Å that are opposed in this order have a mean cosine of +1.00.", "In a classical Monte Carlo (UppASD) the cooled state orders at 18 K, against 41 K in mean field. That state isn't the collinear order that was calculated. The Curie–Weiss temperature is −31 K for these classical spins.", "In our tests this response put near neighbours' couplings up to about 4 meV too far in favour of the order that it started from. With couplings as weak as these, that can decide whether the order is stable, and raise its temperature and its magnons' energies and speeds.", "The remaining notes are on the crystal's structure and ground state.", "The crystal's relaxation began in space group P-31c with 18 atoms in the primitive cell, and didn't keep that symmetry.", "The ground state's moments on plutonium are the spins alone, without the orbital moments that spin–orbit coupling brings. The real moments on plutonium, and their order, may be quite different, or they may vanish.", "Against the structure on which the magnetic orders were first compared, the lowest one's relaxation strains the crystal by up to 3.4% and shifts atoms by up to 0.08 Å."]}, "run_times": {"this_property": ["r²SCAN single point (36 atoms, 45 k-points, spin-polarised, light settings): 2.4 min on 16 vCPUs (Intel Xeon).", "r²SCAN single point with exchange couplings (36 atoms, 84 k-points, spin-polarised): 57 min on 32 vCPUs (Intel Xeon).", "UppASD, classical Heisenberg Monte Carlo temperature scan with the model's ground state (8 spins and 916 couplings per cell, supercells of some thousands of spins): 57 s on 16 vCPUs (AMD EPYC).", "Together these used 31 vCPU-hours."]}}